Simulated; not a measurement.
{"film": "amorphous In–Ga–Zn oxide (In:Ga:Zn = 1:4:1)", "defect": "an oxygen vacancy", "method": "Plane-wave PAW DFT in VASP 6.6.1, with the potentials In_d, Ga_d_GW, Zn, O and H, at 450 eV, in a periodic amorphous cell of about 72 metal atoms, made self-consistent at the one k-point (¼, ¼, ¼). Each run begins with a rough one in PBEsol, which in a charged cell gives a BRMIX warning, as it starts from neutral atoms. Every run is a single point at a structure that r²SCAN relaxed in our DFT code, in a cell that a learned potential had quenched. A defect's structure is a minimum from a search about one site. It needn't be the lowest there, nor its charge the stable one. The cell has one defect for about 100 O, and a uniform background cancels any charge. Its O are matched to the perfect film's by the least movement, which also names any vacant site, and a distance from the defect is from the nearest of that site and its H. r²SCAN and LAK are meta-GGAs, and HSE06 is a screened hybrid. A shift is a core electron's binding energy, as XPS sees it, less its element's mean in the perfect cell. An initial-state shift has no hole, and is that of the depth of r²SCAN's 1s level, for the metals too. A shift with the hole comes from the cost in total energy of taking an electron from one atom's O 1s, In 3d, Ga 2p or Zn 2p shell and out of the cell, while the valence electrons relax, without spin, and the atoms and the other core electrons are held. That cost less the 1s level's depth is set against its mean over eight O, or two atoms of that metal, drawn at random from the perfect cell, and the difference is added to the initial-state shift. A defect's cell is aligned with the perfect one on the levels of the half of the atoms that lie furthest from the defect. The atoms described are any hydroxyl's O, the nearest metal to any H on metal and, where electrons are trapped, the nearby metal or pair of metals whose spheres gain most s electrons in r²SCAN. Beside an H, those must also match the metals that hold the electrons in our DFT code. If that leaves no O or no metal, the most changed one is added, which is that within 4 Å whose 1s level the defect moves most, up or down. In, Ga and Zn count as bonded to O within 2.65, 2.35 and 2.5 Å, and to H within 2.45, 2.2 and 2.25, and H to O within 1.3.", "film's_making": "The film is modelled by 8 cubic, periodic and stoichiometric cells of 174 atoms, with no surface and no hydrogen of their own. A learned potential cooled each from a melt, at 10 K/ps from 1,900 to 700 K, at no pressure. r²SCAN relaxed the cells to zero pressure, though a cube keeps a shear stress of about 1 GPa, and aged them: it put a vacancy (neutral, and +2) or a proton at each O, or a hydride beside each metal atom, relaxed, undid that and relaxed again, and kept any form that was over 0.04 eV lower with no O–O or metal–metal bond. A wider search can still find lower ones. A sputtered or ALD film isn't made so, and its structure may differ.", "known_errors": "An initial-state shift can have the wrong sign beside a defect: in our first 450 or so defects, r²SCAN's hole added 0.4 to 1.0 eV at a hydroxyl, and took 0.3 to 1.0 eV from a metal with trapped electrons, 0.2 ± 0.1 from a hydride's metal and 0.1 ± 0.2 from an O beside a vacancy. Beside a charged defect that was alone, with no free carriers, the shifts would be roughly 0.2 eV higher for each positive charge and lower for each negative one, which can be 100% of them, and that isn't added. The few drawn atoms leave the zero of the shifts with a hole unsure by about 0.04 eV, or 8% of a shift of 0.5 eV. In five defects' cells, a cutoff of 600 eV or four k-points moved r²SCAN's shifts by at most 0.01 eV, or 2% of their mean size. Between gases, such shifts were within about 5% of those of PySCF with all electrons, though each metal had only two or three gases. No larger cell was tried, and no second code has repeated a film.", "lab_check": "Against hydroxyls' measured O 1s shifts in eight crystalline hydroxides and oxyhydroxides, r²SCAN's were 14% (0.16 eV) off on average, mostly too small, which passes our bar of 25%. LAK's and HSE06's were 12% off. In amorphous InGaZnO₄, ZnGa₂O₄ and ZnAl₂O₄, seven separations of O 1s from a metal's line, less the same in that metal's own oxide, were 92% (0.23 eV) off in r²SCAN, which misses that bar, though the sources themselves scatter by 0.1 to 0.3 eV. The shifts of metal–metal bonds in GaSe and InSe had the right sign and were 33% too small, but are too few for a test. No shift at a vacancy or a hydride was checked.", "series": "XPS shifts: oxygen vacancies in amorphous In–Ga–Zn oxide (In:Ga:Zn = 1:4:1)", "cell": {"name": "cell 8, site 91", "atoms_with_no_defect": "In12 Ga48 Zn12 O102", "side_Å": 12.8, "film's_density_g/cm³": 5.53}, "charge": "0", "metals_about_the_vacant_site_in_the_perfect_film": "InGaZn", "atoms_within_4_Å_of_the_defect_or_described_below,_by_their_numbers_in_this_cell,_xyz_in_Å": "the vacant site: 0.00 0.00 0.00; Ga 19: -1.09 0.86 -0.62; In 0: 1.17 0.68 0.79; Zn 63: 0.00 -1.58 -1.54; O 87: -0.47 0.14 -2.41; O 74: 1.57 -2.43 -0.51; O 101: -2.84 0.28 -0.85; O 145: 0.59 0.48 2.90; O 150: -1.49 2.69 -0.29; O 158: -1.64 -2.49 -0.83; O 159: 2.18 1.29 -1.83; O 140: 2.93 -0.36 1.19; O 147: 1.63 2.74 0.25; O 129: -2.46 0.92 1.89; O 134: -1.79 -1.41 2.38; Ga 57: -1.21 0.22 3.09; Ga 55: 0.67 1.41 -3.22; Ga 56: -3.21 -1.48 -1.24; Ga 15: 3.32 -1.72 0.02; Ga 21: -2.79 2.60 1.15; O 157: -0.07 2.99 -2.65", "atoms": [{"line": "O 1s of atom 159", "is": "the most changed O within 4 Å", "neighbours_(and_how_many_O_each_metal_has)": "Ga at 1.84 Å (4 O), Ga at 1.95 Å (5 O), Ga at 2.06 Å (5 O)", "from_the_defect_Å": 3.13, "in_the_perfect_film": "Ga at 1.81 Å (4 O), Ga at 1.86 Å (5 O), In at 2.38 Å (6 O)", "moved_from_there_Å": 0.7, "initial-state_shift_in_r²SCAN_eV": 0.32, "of_which_the_change_from_the_perfect_film_eV": 0.47, "shift_with_the_hole_eV": {"r²SCAN": 0.2, "LAK": 0.21, "HSE06": 0.21}}, {"line": "In 3d of atom 0", "is": "a metal with a share of the trapped electrons", "neighbours": "O at 2.08, 2.17 and 2.19 Å; nearest metal Ga at 2.67 Å", "from_the_defect_Å": 1.57, "in_the_perfect_film": "O at 2.08, 2.08, 2.14, 2.23, 2.38 and 2.39 Å; nearest metal Zn at 3.24 Å", "moved_from_there_Å": 0.53, "s_electrons_gained_in_r²SCAN": 0.16, "initial-state_shift_in_r²SCAN_eV": 0.57, "of_which_the_change_from_the_perfect_film_eV": 0.56, "shift_with_the_hole_eV": {"r²SCAN": 0.09, "LAK": 0.11, "HSE06": 0.09}}, {"line": "Ga 2p of atom 19", "is": "a metal with a share of the trapped electrons", "neighbours": "O at 1.85, 1.91 and 2.02 Å; nearest metal In at 2.67 Å", "from_the_defect_Å": 1.52, "in_the_perfect_film": "O at 1.82, 1.85, 1.87 and 1.94 Å; nearest metal Zn at 2.77 Å", "moved_from_there_Å": 0.37, "s_electrons_gained_in_r²SCAN": 0.08, "initial-state_shift_in_r²SCAN_eV": 0.57, "of_which_the_change_from_the_perfect_film_eV": 0.52, "shift_with_the_hole_eV": {"r²SCAN": 0.08, "LAK": 0.06, "HSE06": 0.09}}], "other_atoms_within_4_Å": {"columns": "the atom (and its neighbours), its distance from the defect in Å, its initial-state shift in r²SCAN, and the change in that from the perfect film, in eV", "rows": ["Zn 63 (4 O, was 5 O) 2.20 0.49 0.60", "O 87 (Ga3Zn) 2.46 0.65 0.41", "O 74 (InGa2Zn) 2.93 0.85 0.28", "O 101 (InGa2) 2.98 -0.05 0.11", "O 145 (InGa2) 2.99 0.32 0.13", "O 150 (Ga3) 3.09 0.27 -0.04", "O 158 (Ga2Zn) 3.10 -0.04 0.26", "O 140 (InGaZn) 3.18 -0.04 0.11", "O 147 (InGa2, was InGa3) 3.19 0.19 -0.01", "O 129 (Ga3) 3.24 0.11 0.12", "O 134 (Ga3) 3.29 -0.22 0.08", "Ga 57 (4 O) 3.32 -0.18 0.08", "Ga 55 (5 O, was 4 O) 3.58 0.32 0.09", "Ga 56 (5 O) 3.74 -0.10 0.15", "Ga 15 (4 O) 3.74 0.19 0.21", "Ga 21 (4 O) 3.99 0.07 0.03", "O 157 (Ga2Zn) 4.00 0.08 -0.10"]}, "initial-state_shifts_in_r²SCAN_of_the_cell's_101_O": {"mean_change_from_the_perfect_film_of_the_12_within_4_Å_eV": 0.15, "greatest_eV": {"here": 0.85, "at_the_same_sites_in_the_perfect_film": 0.79}, "number_over_+0.8_eV": {"here": 1, "at_the_same_sites_in_the_perfect_film": 0}}, "mean_seconds_for_one_hole_on_16_vCPUs,_with_the_last_two_starting_from_r²SCAN's_orbitals": {"the start in PBEsol": 289, "r²SCAN": 481, "LAK": 459, "HSE06": 2857}, "run_times": ["r²SCAN ground state, with core levels and field gradients, in VASP, 2 runs (173 to 174 atoms): 550 to 799 s each on 16 vCPUs (AMD EPYC, Intel Xeon).", "single points with a core hole in r²SCAN, then LAK, then HSE06, in VASP, 3 runs (173 atoms): 3,620 to 4,810 s each on 16 vCPUs (AMD EPYC, Intel Xeon).", "LAK ground state, with core levels and field gradients, in VASP (173 atoms): 978 s on 16 vCPUs (AMD EPYC).", "HSE06 ground state, with core levels and field gradients, in VASP (173 atoms): 2,643 s on 16 vCPUs (Intel Xeon)."]}